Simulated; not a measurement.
{"fragment": "CH3NCHC(CH2)O", "formula": "C4H6NO", "face": "NiSi(010)", "about": "Part of a network of reactions for the thermal atomic layer deposition of NiSi on itself. The slab was cut from the crystal at rev-vdW-DF2's lattice (a = 5.156, b = 3.364, c = 5.600 Å), and is 6.7 Å thick, with its lowest 40% of atoms held and Ni and Si outermost. In rev-vdW-DF2 its surface energy is 16% above that of the lowest face that was tried, (111), at chemical potentials midway between those of the film's equilibria with its two neighbouring solids. In rev-vdW-DF2's tests of this slab with Cl, CO and an adatom, a finer k-mesh than the energies' moved an energy of adsorption by up to 0.01 eV (0.9%), a wider cell (where the site was the same) by 0.05 eV (3.9%), and more held layers by 0.03 eV (2.3%), where the percentages are of those energies' mean size. Large adsorbates in the wide cell also shift the top atoms sideways, by up to 0.5 Å, which those tests don't cover. ", "method": "Plane-wave PAW DFT. rev-vdW-DF2 made the structures and vibrations, from starts that learned potentials proposed, and r²SCAN+rVV10, optB88-vdW and RPBE are single points on those structures. optB88-vdW is close kin to rev-vdW-DF2, so their agreement shows little, and RPBE has no dispersion, so it binds large fragments too weakly. A star marks what is adsorbed. Each fragment is alone in its cell on a clean face, where a film that grows is crowded and rough. Energies are electronic, with no zero-point energy unless they say so. The slab is Ni40Si40, with its lowest 32 atoms held, in a cell of 1.16 nm² by 22.5 Å, with a dipole correction. Its k-mesh is 2×2 shifted for structures and 3×3 shifted for energies, which are extrapolated from a Gaussian smearing of 0.2 eV. Each energy had a search for lower electronic states. rev-vdW-DF2's also tested for a magnet, and the other methods have spin only where it found one. Free molecules and solids were relaxed in rev-vdW-DF2 too, in cells and meshes of their own, and each method has one cutoff for them and the slab. Atoms count as bonded within 1.22 times the sum of their covalent radii plus 0.1 Å, and hollows of different stacking aren't told apart. Wavenumbers are with the slab held still, so by the reduced mass the stretch of a bond to one of its atoms is too low, by up to about half where that atom is much the lighter.", "search": "The learned potential PET-MAD relaxed 112 starts, which were made by docking it at random sites. It then tried 96 changes to the lowest. Another learned potential relaxed 144 more starts. DFT relaxed 5 of the proposed structures.", "known_errors": ["Against 9 binding energies of H, O and small molecules on Ru, Rh and Ir, derived from measurements, the mean absolute error was 0.33 eV (29% of the mean size) in rev-vdW-DF2, 0.49 (43%) in r²SCAN+rVV10, 0.33 (29%) in optB88-vdW and 0.29 (25%) in RPBE. In rev-vdW-DF2, all of them were too strong. RPBE's error is mostly that of NH₃ and two alkanes, which it binds too weakly or not at all. In rev-vdW-DF2, 7 differences between them of over 0.2 eV (0.61 on average) were 25% off, and 100% had the right sign. So rev-vdW-DF2 missed our pass mark (0.2 eV and 25%, with differences under 50% off and 85% right in sign). Trends between faces are barely tested. No measured case had a halogen, a precursor or a large ligand, or was on Mo or a compound.", "A random 75 early fragments were searched again, about three times as hard and from another seed. In rev-vdW-DF2 that found a state over 0.1 eV lower (3% of a mean formation energy) in 6 of them, by at most 0.8 eV. The larger ones among them had had about 50 to 65 starts on PET-MAD, where later ones have 112."], "first_starts_that_became_something_else_on_PET-MAD": {"CH3NCC(CH2)O* + H*": 1}, "formation_energy_eV": {"reaction": "4 CH4(g) + H2O(g) + NH3(g) → CH3NCHC(CH2)O* + 7.5 H2(g)", "rev-vdW-DF2": 2.7, "r²SCAN+rVV10": 2.92, "optB88-vdW": 2.6, "RPBE": 4.79, "range": "2.19 eV, 67% of their mean size (0.32 eV without RPBE)", "signs": "agree"}, "in_rev-vdW-DF2": {"bonded": "C to 1 Ni; C to 1 Ni and 1 Si; O to 1 Si; C to 1 Si; N to 1 Si", "bonds_to_the_slab_Å": {"C1–Ni(s)": [2.14], "C4–Ni(s)": [2.31], "C4–Si(s)": [2.42], "O5–Si(s)": [1.73], "C6–Si(s)": [1.96], "N8–Si(s)": [1.77]}, "own_bonds_Å": {"C1–C4": 1.38, "C4–O5": 1.4, "C4–C6": 1.51, "C6–N8": 1.46, "N8–C9": 1.46}, "bader_charge_e": -2.08, "bader_charges_e": {"C1": -0.11, "C4": 0.42, "O5": -1.31, "C6": -0.21, "N8": -1.4, "C9": 0.34}, "work_function_eV": {"clean": 5.01, "with_it": 4.45}, "d_band_centre_of_the_bonded_atoms_when_clean_eV": -1.77, "largest_move_of_a_slab_atom_Å": 0.21, "poses_and_their_eV_above_it_on_the_structures_mesh": [["C to 1 Ni; C to 1 Ni and 1 Si; O to 1 Si; C to 1 Si; N to 1 Si", 0.0], ["C to 1 Ni; O to 1 Si; C to 1 Si; N to 1 Si", 0.04], ["C to 1 Si (×2); O to 1 Ni; N to 1 Si", 0.17], ["C to 1 Si; O to 1 Si; C to 1 Ni; N to 1 Ni and 1 Si", 0.24]], "structure_Å": "C1 0.00 0.00 2.18; H2 0.36 0.98 2.50; H3 0.54 -0.88 2.54; C4 -1.30 -0.13 1.75; O5 -1.89 -1.39 1.58; C6 -2.30 1.00 1.61; H7 -3.02 0.88 2.45; N8 -1.76 2.35 1.60; C9 -1.90 3.11 2.83; H10 -1.40 4.08 2.72; H11 -2.97 3.31 3.07; H12 -1.45 2.58 3.68; Ni(s) 0.28 -0.11 0.07; Si(s) -1.29 -1.83 0.03; Si(s) -3.38 0.77 -0.01; Si(s) -1.22 3.12 0.10"}, "run_times": ["a search for a fragment's poses with the learned potential PET-MAD (92 atoms): 837 s on 16 vCPUs (AMD EPYC).", "relaxations with a learned potential, and not DFT (92 atoms): 33 s on one shared H100.", "rev-vdW-DF2 relaxation of a slab, 6 runs (80 to 92 atoms): 40 to 267 s each on 16 vCPUs (AMD EPYC, Intel Xeon).", "rev-vdW-DF2 single point on a slab, with a search for lower electronic states, 4 runs (80 to 92 atoms): 25 to 469 s each on 16 vCPUs (AMD EPYC, Intel Xeon).", "r²SCAN+rVV10 single point on a slab, with a search for lower electronic states, 2 runs (80 to 92 atoms): 243 to 250 s each on 16 vCPUs (Intel Xeon).", "optB88-vdW single point on a slab, with a search for lower electronic states, 2 runs (80 to 92 atoms): 48 to 120 s each on 16 vCPUs (Intel Xeon).", "RPBE single point on a slab, with a search for lower electronic states, 2 runs (80 to 92 atoms): 28 to 44 s each on 16 vCPUs (AMD EPYC).", "rev-vdW-DF2 force constants of an adsorbate by finite differences in the DFT code, 2 runs (92 atoms): 516 to 1,068 s each on 16 vCPUs (Intel Xeon)."]}